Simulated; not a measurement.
{"formula": "Sc2RuAl", "space_group": "P4/mmm", "property": "Bader charges", "method": {"name": "r²SCAN, with Bader's analysis of the density", "program": "our DFT code", "known_error": "In our tests on over 100 crystals, our DFT code's and VASP's mean charges of an element differed by 0.01 e in the median, and by about 0.3 e at most, in perchlorates, where our DFT code's match a calculation with all the electrons."}, "notes": ["A Bader charge is not an oxidation state: in a salt it's usually smaller, and in an alloy it also counts how the atoms share the space.", "Our own script averages the atoms' charges, and gives any maximum of the density on a bond between two like atoms of a non-metal or metalloid to those atoms.", "Electrons between the atoms, as in an electride, count as an atom's unless the density has a maximum there."], "caution": "The crystal's structure or ground state is in some doubt; see the notes after the results.", "values": {"mean_charges_e": {"Sc": 1.45, "Ru": -1.88, "Al": -1.02}, "mean_basin_volumes_Å3": {"Sc": 11.0, "Ru": 25.2, "Al": 24.3}}, "structure": {"cell": {"a": 3.294, "c": 6.596}, "sites": [["Sc", "2g", 0, 0, 0.2272], ["Ru", "1c", 0.5, 0.5, 0], ["Al", "1d", 0.5, 0.5, 0.5]], "relaxed_in": "r²SCAN", "starting_structure": "a calculated one from the Open Quantum Materials Database"}, "ground_state": {"method": "r²SCAN", "program": "our DFT code", "energy_above_hull_meV_per_atom": 0, "magnetic_order": "none"}, "notes_on_the_results": {"notes": ["The remaining notes are on the crystal's structure and ground state.", "Learned potentials relaxed some other structures of this formula and put them higher, and DFT didn't calculate them, so one may still be lower."]}, "run_times": {"this_property": ["Our DFT code, r²SCAN single point with Bader charges (4 atoms, 2,744 k-points): 16 s on 4 vCPUs (AMD EPYC)."]}}